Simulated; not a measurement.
{"formula": "Sc2AuSi", "space_group": "Amm2", "property": "Mössbauer parameters", "of": {"nucleus": "197Au"}, "method": {"name": "r²SCAN", "program": "dft", "known_error": "Those of linear gold(I) were 11 to 38% too small, and those of square-planar gold(III) up to 1.9 mm/s off, most of all where the measured one is near zero."}, "notes": ["Spin–orbit coupling is left out, which can move the gradients at and beside Au. In our tests it moved some heavy elements' by next to nothing, and Bi's in Bi₂Se₃ by over half.", "The line was fitted to shifts from −1.47 to +2.45 mm/s, so one outside that range may be further off."], "values": {"sites": {"Au": {"isomer_shift_mm_per_s": null, "quadrupole_splitting_mm_per_s": 1.66, "Vzz_1e21_V_per_m2": 14.7, "asymmetry": 0.64, "Vzz_axis": "along b"}}}, "structure": {"cell": {"a": 4.029, "b": 3.818, "c": 10.185}, "sites": [["Sc", "2a", 0, 0, 0], ["Sc", "2b", 0.5, 0, 0.2834], ["Au", "2a", 0, 0, 0.7234], ["Si", "2b", 0.5, 0, 0.559]], "relaxed_in": "r²SCAN", "starting_structure": "a calculated one from the Alexandria database"}, "ground_state": {"method": "r²SCAN", "program": "dft", "energy_above_hull_meV_per_atom": 28, "magnetic_order": "none"}, "notes_on_the_results": {"notes": ["The parameters are for atoms at rest. Velocities are for the γ ray of 77.3 keV. The splitting has the sign of eQVzz, for the ground level's tabulated quadrupole moment Q of +547 mb (Stone, IAEA, INDC(NDS)-0833, 2021).", "At Au the isomer shift comes out as +6.47 mm/s.", "By Löwdin's projections in the DFT code, Au's d orbitals hold 9.52 electrons, and dxy + dx²−y² − (dxz + dyz)/2 − dz² is −0.03, with z along the axis of Vzz. These counts move charge from anions to cations, so they compare only between sites with like neighbours, and to about 0.03 electron. A positive imbalance makes Vzz more positive, but uneven p orbitals, which aren't counted, often outweigh it.", "The isomer shift is against a source in Pt, from the density at the nucleus by a straight line that is fitted to the measured shifts of 12 sites. It misses those by nearly a fifth of their range, so the shift isn't given as a value."]}, "run_times": {"this_property": ["r²SCAN single point with electric field gradients (4 atoms, 12,800 k-points): 2.6 min on 4 vCPUs (Intel Xeon).", "r²SCAN single point with electric field gradients on a coarser k-mesh as a check (4 atoms, 5,040 k-points): 69 s on 4 vCPUs (Intel Xeon).", "r²SCAN single point (4 atoms, 3,024 k-points): 41 s on 4 vCPUs (AMD EPYC).", "Together these used 18 vCPU-minutes."]}}